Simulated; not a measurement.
{"formula": "Hf3NiCu2Al3", "space_group": "P-62m", "property": "Bader charges", "method": {"name": "r²SCAN, with Bader's analysis of the density", "program": "our DFT code", "known_error": "In our tests on over 100 crystals, our DFT code's and VASP's mean charges of an element differed by 0.01 e in the median, and by about 0.3 e at most, in perchlorates, where our DFT code's match a calculation with all the electrons."}, "notes": ["A Bader charge is not an oxidation state: in a salt it's usually smaller, and in an alloy it also counts how the atoms share the space.", "Our own script averages the atoms' charges, and gives any maximum of the density on a bond between two like atoms of a non-metal or metalloid to those atoms.", "Electrons between the atoms, as in an electride, count as an atom's unless the density has a maximum there.", "The values leave out spin–orbit coupling."], "values": {"mean_charges_e": {"Hf": 1.49, "Ni": -3.09, "Cu": -2.36, "Al": 1.11}, "mean_basin_volumes_Å3": {"Hf": 14.8, "Ni": 24.2, "Cu": 21.9, "Al": 10.0}}, "structure": {"cell": {"a": 6.448, "c": 3.953}, "sites": [["Hf", "3f", 0.4128, 0, 0], ["Ni", "1a", 0, 0, 0], ["Cu", "2d", "1/3", "2/3", 0.5], ["Al", "3g", 0.7567, 0, 0.5]], "relaxed_in": "r²SCAN", "starting_structure": "a calculated one from the Open Quantum Materials Database"}, "ground_state": {"method": "r²SCAN", "program": "our DFT code", "energy_above_hull_meV_per_atom": 0, "magnetic_order": "none"}, "run_times": {"this_property": ["Our DFT code, r²SCAN single point with Bader charges (9 atoms, 832 k-points): 57 s on 4 vCPUs (AMD EPYC)."]}}